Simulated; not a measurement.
{"formula": "Sc6MnSb2", "space_group": "P-62m", "property": "orbital make-up of the electronic states", "method": {"name": "r²SCAN, with Löwdin's projections of the states", "program": "our DFT code", "known_error": "In our tests on 61 crystals, our DFT code and VASP agreed within 0.05 eV on a centre and 1 point on a share nine times in ten, but another choice of orbitals often changes a share by 10 to 60% of itself, and typically moves a centre by 0.1 eV, or by 0.3 for an early metal's d and 0.7 for a metal's p."}, "notes": ["Our DFT code projects the states on free atoms' orbitals, made orthogonal by Löwdin's method, and our own script averages over energy, so counts and shares are approximate.", "A shell's centre is the mean energy of the middle 80% of its filled states, over all its element's atoms, and its marks are the means around their 10% and 90% points. Its count includes its share of the bonds, so a formally empty shell has one too.", "Energies are from the Fermi level, and states are counted down to −12 eV, or −17 for Sc 3d, Sb 5s and Sb 5p. A shell may have gaps between its marks, so its centre is a mean and needn't be a level. Weight in a distant band can pull a mark far out, and the centre too.", "Densities of states are of both spins, and are converged to about 5%, except beside narrow peaks and in dips. Those at the Fermi level are averaged over about 0.1 eV, so beside a steep edge they take in its tail.", "The rest of the states lies in shells that aren't named, such as most elements' outer s, or in no orbital, as between the atoms. Most metals' empty p shells aren't projected on, so their neighbours' counts and shares take in part of that weight.", "The d shell of Sc is wide enough to take in part of the neighbours' states, so its weight in the filled states and at the Fermi level can be too high.", "These states are calculated without spin–orbit coupling, which would split Sb 5p.", "The remaining notes are on the crystal's structure and ground state.", "r²SCAN can give a metal moments that are too large, or that the real one lacks, and can choose the wrong order."], "values": {"filled_shells": {"Sc 3d": {"electrons_per_atom": 1.9, "centre_eV": -1.61, "lower_mark_eV": -4.1, "upper_mark_eV": -0.4}, "Mn 3d": {"electrons_per_atom": 5.6, "centre_eV": -2.9, "lower_mark_eV": -3.3, "upper_mark_eV": -1.1}, "Sb 5s": {"electrons_per_atom": 1.6, "centre_eV": -10.22, "lower_mark_eV": -10.7, "upper_mark_eV": -8.4}, "Sb 5p": {"electrons_per_atom": 4.1, "centre_eV": -3.45, "lower_mark_eV": -4.8, "upper_mark_eV": -1.8}}, "states_at_the_fermi_level_per_eV_per_atom": 0.47, "mean_states_per_eV_per_atom_in_ranges_from_the_fermi_level": {"−1.5 to 0 eV": 0.74, "−0.3 to 0 eV": 0.34, "0 to 0.3 eV": 0.76, "0 to 1.5 eV": 1.15}, "shares_at_the_fermi_level_percent": {"Sc 3d": 82, "Mn 3d": 3, "Sb 5p": 2, "the rest": 12}, "states_at_the_fermi_level_per_eV_per_atom_of_its_element": {"Sc 3d": 0.58, "Mn 3d": 0.14, "Sb 5s": 0.002, "Sb 5p": 0.043}}, "structure": {"cell": {"a": 7.59, "c": 4.122}, "sites": [["Sc", "3f", 0.4004, 0, 0], ["Sc", "3g", 0.7629, 0, 0.5], ["Mn", "1a", 0, 0, 0], ["Sb", "2d", "1/3", "2/3", 0.5]], "relaxed_in": "r²SCAN", "starting_structure": "a calculated one, made by putting other elements into a structure from the Materials Project or the Crystallography Open Database and relaxing it with the learned potential PET-OMat"}, "ground_state": {"method": "r²SCAN", "program": "our DFT code", "energy_above_hull_meV_per_atom": 0, "magnetic_order": "ferrimagnetic"}, "notes_on_the_results": {"notes": ["Within 1.5 eV of the Fermi level the density of states, per eV and atom and averaged over about 0.1 eV, is highest (1.61) at +0.55 eV. Within 1.5 eV of the Fermi level it is lowest (0.23) at −0.35 eV."]}, "run_times": {"this_property": ["Our DFT code, r²SCAN single point with density of states (9 atoms, 324 k-points, 1,600-point k-mesh for the density of states, spin-polarised): 55 s on 16 vCPUs (AMD EPYC)."]}}